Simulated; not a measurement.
{"formula": "W2O5", "space_group": "P2/m", "property": "magnetic ground state among collinear orders", "method": {"name": "r²SCAN+U (U = 3 eV on W)", "program": "dft", "known_error": "On oxides and halides with a U in our tests, it told rightly whether a magnet has a net moment or is an antiferromagnet in 158 of 184, missed measured ordered moments by 0.3 μB on average, and gave an order to 10 of 11 that really have none. Its competing phases and elements may have used any of our builds. Put on one zero, their energies agreed within 0.13 meV per atom in nine of ten, but about one magnetic run in fifty ended in another state."}, "notes": ["The moments are spins alone, and a site's is that within a sphere whose radius is about 0.4 of its atom's shortest bond. That holds only a third to three quarters of a 4d or 5d ion's spin.", "A label such as W1 counts that element's sites, in the structure's order.", "The values with spin–orbit coupling rest on a further run, with no atom moved and the spins started along c. All the others leave it out.", "The magnetic orders were compared without spin–orbit coupling, which is strong on W, and can change which is lowest.", "A U can give moments to a compound with one d electron that really has none, as it does the metal SrVO₃, and VO₂, whose ions really pair.", "With a U, an order of the d orbitals can distort a crystal far more than it really does."], "caution": "Some of these results are doubtful; see the notes after them.", "values": {"magnetic_order": "antiferromagnetic", "kind_of_order_is_decided_in_this_method": true, "net_moment_μB_per_formula_unit": 0.0, "site_moments_μB": {"W1": [0.66, -0.66], "W2": [0.23, -0.23], "O3": [0.08, -0.08], "O4": [0.11, -0.11], "O5": [0.05, -0.05]}, "with_spin_orbit": {"sizes_of_spin_moments_μB": {"W": {"from": 0.21, "to": 0.64}}}, "without_it_on_the_same_k_points": {"sizes_of_spin_moments_μB": {"W": {"from": 0.23, "to": 0.66}}}, "list_of_orders_from_another_structure_or_filling": [{"order": "the ground state's order (spins opposed in 1/4 of the W–W pairs at 3.22 Å, none at 3.74 Å, none at 3.80 Å and half at 3.90 Å)", "energy_meV_per_magnetic_atom": -13.1}, {"order": "spins opposed in 3/4 of the W–W pairs at 3.22 Å, none at 3.74 Å, none at 3.80 Å and half at 3.90 Å", "energy_meV_per_magnetic_atom": -7.6}, {"order": "parallel spins", "energy_meV_per_magnetic_atom": 0}, {"order": "spins opposed in half of the W–W pairs at 3.22 Å, none at 3.74 Å, none at 3.80 Å and all at 3.90 Å", "energy_meV_per_magnetic_atom": 11.8}, {"order": "spins opposed in half of the W–W pairs at 3.22 Å, all at 3.74 Å, all at 3.80 Å and all at 3.90 Å (0.3 μB on W)", "energy_meV_per_magnetic_atom": 368}]}, "structure": {"cell": {"a": 6.686, "b": 3.794, "c": 7.784, "beta": 107.44}, "sites": [["W", "2m", 0.1946, 0, 0.177], ["W", "2m", 0.2122, 0, 0.6771], ["O", "2m", 0.1314, 0, 0.4154], ["O", "2m", 0.1305, 0, 0.9009], ["O", "2m", 0.4929, 0, 0.7493], ["O", "2n", 0.1972, 0.5, 0.1762], ["O", "2n", 0.1998, 0.5, 0.6755]], "relaxed_in": "r²SCAN+U (U = 3 eV on W)", "starting_structure": "a calculated one from the Alexandria database"}, "ground_state": {"method": "r²SCAN+U", "program": "dft", "energy_above_hull_meV_per_atom": 46}, "notes_on_the_results": {"notes": ["By their coarse meshes of k-points, the list's energies can be several meV off.", "The runs in the list of orders had another structure, spin state or filling of the orbitals than the ground state, so their energies don't measure the coupling of its spins.", "The crystal's relaxation began in space group Cmm2 with 7 atoms in the primitive cell, and didn't keep that symmetry.", "One compound that might be among its lowest competing phases, W₈O₂₁ (from the Materials Project, space group Pbam, with 116 atoms in its primitive cell), went uncalculated, so the energy above the hull may be too low.", "Spins are parallel out to 4.95 Å, and opposed in all of the W1–W1 pairs at 5.45 Å and in none at 5.57 Å. That leaves out the W atoms with smaller moments. The spins form (001) layers 2.6 to 4.8 Å apart, two up and two down. The pairs that O bridges at over 140° are W–O–W at 3.79 Å (175 to 179°) and 3.93 Å (153°), all parallel; and W–O–W at 3.86 Å (153°), all opposed.", "This is the lowest state found from 15 collinear starts. The list's distances and energies, per magnetic atom, are from rougher runs with fewer k-points, on the structure to which parallel spins first relaxed. With the two compared states relaxed and with the full k-points, this state lies 11.2 meV per magnetic atom below parallel spins. The list leaves out further states, from +18.3 up. The atoms that count as magnetic here are half of the W.", "Parallel spins gain 86 meV per magnetic atom by a distortion that changes the crystal's symmetry, to which an opposed order led, and the comparison allows for that.", "The electrons with a U may settle in several states, and this is the lowest that a search found in this cell. The orbitals with a U have less symmetry than the starting structure, and the atoms were free to follow.", "A U works against bonds between atoms of Mo or W, and favours moments in their place. In our tests the U stretched the Mo–Mo pairs of four halides 0.6 to 0.7 Å beyond their measured lengths, which r²SCAN alone missed by 0.2 to 0.3. It stretched two other crystals' by 0.2, and left several as they were. In this crystal, atoms of Mo or W have moments, and their polyhedra share edges or faces. Not all such neighbours really bond. But if these do, their moments, their couplings and the gap may be false, and a form with shorter bonds may be more stable. An oxide may also seem much more stable than it is: of 36 with such moments, the U lowered the energy above the hull in 28, and by over 100 meV per atom in 11.", "The crystal comes out as a metal with its U, which suits insulators: a U favours moments, and an order of charges or orbitals that would open a gap can be missed."]}}